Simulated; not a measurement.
{"formula": "ScS", "space_group": "P6_3/mmc", "property": "phonon-limited electrical resistivity", "method": {"name": "Harmonic phonons and their coupling to the electrons by linear response in r²SCAN, without spin–orbit coupling, and then the Boltzmann equation, whose result our own script scales to the converged plasma energy", "program": "dft", "known_error": "In our tests it gave 0.35 to 1.6 times the measured resistivities of 37 compounds, and typically 0.85 times."}, "notes": ["The mesh of phonons stands for a supercell 12 Å wide. The electrons' smearing of 0.4 eV, with which the phonons were calculated, can hide a weak charge-density wave. For the sums over the Fermi surface, the phonons and their coupling were interpolated onto a much denser mesh.", "The resistivity that is given without an axis is the inverse of the conductivity's mean over directions, the mean free path is a mean too, and the plasma energy a root mean square.", "In our tests on 20 superconductors, λ in r²SCAN was typically 1.5 times the value inferred from experiment."], "caution": "Some of these results are doubtful; see the notes after them.", "structure": {"cell": {"a": 3.641, "c": 12.365}, "sites": [["Sc", "4f", "1/3", "2/3", 0.6165], ["S", "2a", 0, 0, 0], ["S", "2c", "1/3", "2/3", 0.25]], "relaxed_in": "r²SCAN", "starting_structure": "a calculated one from the Open Quantum Materials Database"}, "values": {"resistivity_300K_microohm_cm": 47, "resistivity_by_axis_300K_microohm_cm": {"a": 37, "c": 110}, "resistivity_rise_300K_percent_per_K": 0.39, "resistivity_77K_microohm_cm": 5.1, "resistivity_of_8nm_wire_along_best_of_three_axes_300K_microohm_cm": 56, "current_weighted_mean_free_path_300K_nm": 6.4, "drude_lifetime_300K_fs": 13, "electronic_thermal_conductivity_by_wiedemann_franz_300K_W_per_m_K": 16, "plasma_energy_eV": 2.8, "plasma_energy_by_axis_eV": {"a": 3.2, "c": 1.8}, "root_mean_square_fermi_speed_1e6_m_per_s": 0.37, "states_of_both_spins_at_fermi_level_per_eV_per_atom": 0.39, "electron_phonon_coupling_lambda": 0.3, "transport_electron_phonon_coupling": 0.34, "phonon_energy_below_which_half_of_the_transport_coupling_lies_meV": 22, "phonon_energy_below_which_half_of_the_resistivity_at_77K_lies_meV": 21}, "measured": ["Measured on ScS (rocksalt, Fm-3m): electron–phonon coupling constant 0.61 (ceramic, by McMillan's formula, specific heat with McMillan formula).", "Measured on ScS (Fm-3m): resistivity 20 μΩ cm (300 K)."], "ground_state": {"method": "r²SCAN", "program": "dft", "energy_above_hull_meV_per_atom": 0, "magnetic_order": "none"}, "notes_on_the_results": {"notes": ["In μΩ cm, the resistivity is 1207 times the transport coupling, λ_tr, over the square of the plasma energy in eV, times 0.92 for how fully 300 K excites the phonons, and times 0.97 for the rest: the current favours the states that scatter least, and the bands change within kT of the Fermi level. The rise with temperature and the value at 77 K are by Ziman's formula, which at 77 K lay 10 to 80% above the full Boltzmann equation in our tests.", "The wire is a square one along a, the best of three directions at right angles, whose walls scatter every electron diffusely. Wires in other directions may differ: in our two tests on cubic metals, they gave up to 7% more in NiAl, and about twice as much in ReO₃.", "The mean free path isn't scaled to the converged plasma energy, and its convergence with the mesh for the Fermi surface wasn't checked. With an eighth of the points on the mesh for the Fermi surface, the resistivity comes out within 1%, and the wire's differs by 1%. The full mesh's density of states is within 3% of the converged one. The phonons' own mesh wasn't refined. At q = (0, 0, 0.5) and q = (0.5, 0, 0.5) in the reciprocal axes of the cell that is given, where a distortion would double the primitive cell, the phonons are merely interpolated, so an instability there could be missed."]}, "run_times": {"this_property": ["r²SCAN single point, 2 runs (8 atoms): 4 s (98 k-points) and 8 s (784 k-points) on 4 vCPUs (Intel Xeon 6975P-C).", "r²SCAN relaxation (8 atoms, 300 k-points, 2 steps): 4 s on 4 vCPUs (Intel Xeon 6975P-C).", "r²SCAN DFPT electron–phonon coupling with its ground state, Boltzmann resistivity and Eliashberg equations (8 atoms, 432 k-points, 16-point q-mesh, 8,192-point fine k- and q-mesh): 8.3 min on 60 vCPUs (Intel Xeon).", "Together these used 8.3 vCPU-hours."]}}